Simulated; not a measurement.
{"formula": "K2CuNbS4", "space_group": "Fddd", "property": "relaxed structure and ground state", "method": {"name": "PBEsol", "program": "VASP 6.6.1", "in_general": "The crystal is relaxed with density functional theory in VASP, a plane-wave PAW code, using PBEsol, a GGA functional, with spin. DFT starts from a learned potential's guess (PET-MAD or PET-OMat) where that lies near the starting structure, and from the starting structure too where the guess goes far. A few collinear magnetic orders are tried wherever a moment survives, and the relaxation keeps the starting symmetry unless such an order lowers it. All this is at 0 K, for perfectly ordered crystals, without zero-point energy, spin–orbit coupling, a Hubbard U or long-range dispersion forces. VASP gives the energies, forces and stresses, and our own optimiser moves the atoms and the cell, with the stress corrected for the finite cutoff."}, "values": {"volume_Å3_per_atom": 25.54, "density_g_per_cm3": 2.95, "formation_energy_eV_per_atom": -1.059, "band_gap_eV": 1.95, "least_direct_gap_eV": 2.2, "magnetic_order": "none"}, "structure": {"origin_choice": 2, "cell": {"a": 5.496, "b": 12.992, "c": 22.89}, "sites": [["K", "16g", 0.125, 0.125, 0.4461], ["Cu", "8a", 0.125, 0.125, 0.125], ["Nb", "8b", 0.125, 0.125, 0.625], ["S", "32h", 0.1213, 0.2737, 0.9311]], "relaxed_in": "PBEsol", "starting_structure": "a measured one from the Crystallography Open Database", "before_relaxation": {"space_group": "Fddd", "origin_choice": 2, "cell": {"a": 5.585, "b": 13.132, "c": 23.126}, "sites": [["K", "16g", 0.125, 0.125, 0.4465], ["Cu", "8a", 0.125, 0.125, 0.125], ["Nb", "8b", 0.125, 0.125, 0.625], ["S", "32h", 0.1139, 0.274, 0.931]]}}, "measured": ["Measured at an unlisted temperature: a = 5.585 Å, b = 13.132 Å and c = 23.126 Å (Zeitschrift für Kristallographie 211, 931, 1996; COD 8103944). The relaxed volume is 3.6% smaller. In the measured cell, the relaxed fractional coordinates put every atom within 0.05 Å of its measured place."], "notes_on_the_results": {"notes": ["Relaxed K₂CuNbS₄: space group Fddd, 16 atoms in the primitive cell, 25.54 Å³ per atom, 2.95 g/cm³", "Neighbours: K has 8 S (2 at 3.36, 4 at 3.39 and 2 at 3.49 Å). Cu has 4 S at 2.31 Å and 2 Nb at 2.75 Å [CuS₄ tetrahedron, angles 106 to 112°]. Nb has 4 S at 2.28 Å and 2 Cu at 2.75 Å [NbS₄ tetrahedron]. S has 1 Nb at 2.28 Å, 1 Cu at 2.31 Å (Nb–S–Cu 74°) and 4 K (1 at 3.36, 2 at 3.39 and 1 at 3.49 Å). The shortest K–Cu distance is 3.88 Å and K–Nb 3.88 Å.", "Formation energy: −1.059 eV per atom, from bcc K (space group Im-3m), fcc Cu (space group Fm-3m), bcc Nb (space group Im-3m) and orthorhombic S₈ (space group Fddd).", "Magnetism: no moments survive from a start with parallel spins.", "Band gap (PBEsol): 1.95 eV, indirect, from a point near k = (0.47, 0, 0.33) to a point near k = (0, 0, 0.67). The least direct gap is 2.20 eV, at a point near k = (0.44, 0, 0). Here k is in the reciprocal axes of the conventional cell."]}, "run_times": {"this_calculation": ["VASP, PBEsol single point, 2 runs (16 atoms): 76 s (81 k-points) and 1.7 min (15 k-points, spin-polarised, light settings) on 32 vCPUs.", "The learned potential PET-OMat, finite-difference Hessian to precondition DFT's relaxation (16 atoms): 11 s on 4 vCPUs (Intel Xeon).", "VASP, PBEsol relaxation (16 atoms, 15 k-points, 4 steps): 3.2 min on 32 vCPUs (AMD EPYC).", "VASP, PBEsol single point with band energies (16 atoms, 20 k-points, bands at 85 k-points): 2.4 min on 32 vCPUs (Intel Xeon).", "Together these used 4.6 vCPU-hours."]}}